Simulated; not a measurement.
{"fragment": "cyclo[CCCHCCH(O)CH]", "formula": "C6H3O", "face": "Ir(100)", "about": "Part of a network of reactions for the thermal atomic layer deposition of Ir on itself. The slab was cut from the crystal at rev-vdW-DF2's lattice (a = 3.859 Å), and is 7.7 Å thick, with its lowest 60% of atoms held. In rev-vdW-DF2 its surface energy is 22% above that of the lowest face that was tried, (111). In rev-vdW-DF2's tests of this slab with Cl, CO and an adatom, a finer k-mesh than the energies' moved an energy of adsorption by up to 0.009 eV (0.5%), a wider cell (where the site was the same) by 0.02 eV (0.9%), and more held layers by 0.06 eV (3.3%), where the percentages are of those energies' mean size. This face is as it was cut. A real clean Ir(100) takes on a denser, nearly hexagonal top layer, which many adsorbates undo, and which wasn't calculated.", "method": "Plane-wave PAW DFT. rev-vdW-DF2 made the structures and vibrations, from starts that learned potentials proposed, and r²SCAN+rVV10, optB88-vdW and RPBE are single points on those structures. optB88-vdW is close kin to rev-vdW-DF2, so their agreement shows little, and RPBE has no dispersion, so it binds large fragments too weakly. A star marks what is adsorbed. Each fragment is alone in its cell on a clean face, where a film that grows is crowded and rough. Energies are electronic, with no zero-point energy unless they say so. The slab is Ir80, with its lowest 48 atoms held, in a cell of 1.19 nm² by 25 Å, with a dipole correction. Its k-mesh is 2×2 shifted for structures and 3×3 shifted for energies, which are extrapolated from a Gaussian smearing of 0.2 eV. Each energy had a search for lower electronic states. rev-vdW-DF2's also tested for a magnet, and the other methods have spin only where it found one. Free molecules and solids were relaxed in rev-vdW-DF2 too, in cells and meshes of their own, and each method has one cutoff for them and the slab. Atoms count as bonded within 1.22 times the sum of their covalent radii plus 0.1 Å, and hollows of different stacking aren't told apart. Wavenumbers are with the slab held still, so by the reduced mass the stretch of a bond to one of its atoms is too low, by up to about half where that atom is much the lighter.", "search": "The learned potential PET-MAD relaxed 112 starts, which were made by docking it at random sites. It then tried 96 changes to the lowest. Another learned potential relaxed 144 more starts. DFT relaxed 2 of the proposed structures.", "known_errors": ["Against 9 binding energies of H, O and small molecules on Ru, Rh and Ir, derived from measurements, the mean absolute error was 0.33 eV (29% of the mean size) in rev-vdW-DF2, 0.49 (43%) in r²SCAN+rVV10, 0.33 (29%) in optB88-vdW and 0.29 (25%) in RPBE. In rev-vdW-DF2, all of them were too strong. RPBE's error is mostly that of NH₃ and two alkanes, which it binds too weakly or not at all. In rev-vdW-DF2, 7 differences between them of over 0.2 eV (0.61 on average) were 25% off, and 100% had the right sign. So rev-vdW-DF2 missed our pass mark (0.2 eV and 25%, with differences under 50% off and 85% right in sign). Trends between faces are barely tested. No measured case had a halogen, a precursor or a large ligand, or was on Mo or a compound.", "A random 75 early fragments were searched again, about three times as hard and from another seed. In rev-vdW-DF2 that found a state over 0.1 eV lower (3% of a mean formation energy) in 6 of them, by at most 0.8 eV. The larger ones among them had had about 50 to 65 starts on PET-MAD, where later ones have 112."], "first_starts_that_became_something_else_on_PET-MAD": {"cyclo[C(O)CCHCCCH]* + H*": 15, "CHCCCHCCHO*": 3, "cyclo[CCCHCH(CCH)O]*": 2, "CCHCCCHCHO*": 2, "others": 9}, "formation_energy_eV": {"reaction": "H2O(g) + 6 CH4(g) → cyclo[CCCHCCH(O)CH]* + 11.5 H2(g)", "rev-vdW-DF2": 7.5, "r²SCAN+rVV10": 8.24, "optB88-vdW": 7.67, "RPBE": 9.99, "range": "2.49 eV, 30% of their mean size (0.74 eV without RPBE)", "signs": "agree"}, "in_rev-vdW-DF2": {"bonded": "O to 1 Ir; C to 2 Ir (×3); C to 1 Ir (×2)", "bonds_to_the_slab_Å": {"O1–Ir(s)": [1.97], "C4–Ir(s)": [2.13, 2.2], "C5–Ir(s)": [2.07], "C7–Ir(s)": [2.09, 2.13], "C8–Ir(s)": [2.13, 2.2], "C9–Ir(s)": [2.1]}, "own_bonds_Å": {"O1–C2": 1.41, "C2–C4": 1.53, "C4–C5": 1.49, "C5–C7": 1.5, "C7–C8": 1.45, "C2–C9": 1.56, "C8–C9": 1.46}, "bader_charge_e": -1.0, "bader_charges_e": {"O1": -0.91, "C2": 0.54, "C4": -0.23, "C5": -0.1, "C7": -0.22, "C8": -0.2, "C9": -0.1}, "work_function_eV": {"clean": 5.81, "with_it": 5.31}, "d_band_centre_of_the_bonded_atoms_when_clean_eV": -2.02, "largest_move_of_a_slab_atom_Å": 0.2, "wavenumbers_cm-1": "166 219 245 398 417 443 474 476 511 535 546 626 668 772 800 836 849 869 910 974 1018 1070 1116 1147 1218 1246 1263 2855 3032 3046", "poses_and_their_eV_above_it_on_the_structures_mesh": [["O to 1 Ir; C to 2 Ir (×3); C to 1 Ir (×2)", 0.0], ["O to 2 Ir; C to 2 Ir (×3); C to 1 Ir (×2)", 0.31]], "structure_Å": "O1 0.00 0.00 2.02; C2 -1.13 0.76 2.38; H3 -1.05 0.93 3.47; C4 -1.18 2.15 1.71; C5 -2.46 2.87 2.00; H6 -2.54 3.89 2.38; C7 -3.66 2.09 1.54; C8 -3.60 0.63 1.53; C9 -2.42 -0.04 2.05; H10 -2.51 -1.00 2.57; Ir(s) 0.39 -0.20 0.10; Ir(s) -2.31 2.56 -0.05; Ir(s) 0.33 2.62 0.18; Ir(s) -5.11 2.62 0.14; Ir(s) -2.33 -0.25 -0.04; Ir(s) -5.03 -0.14 0.16"}, "run_times": ["a search for a fragment's poses with the learned potential PET-MAD (90 atoms): 800 s on 16 vCPUs (Intel Xeon).", "relaxations with a learned potential, and not DFT (90 atoms): 28 s on one shared H100.", "rev-vdW-DF2 relaxation of a slab, 3 runs (80 to 90 atoms): 58 to 414 s each on 16 vCPUs (Intel Xeon).", "rev-vdW-DF2 single point on a slab, with a search for lower electronic states, 3 runs (80 to 90 atoms): 29 to 641 s each on 16 vCPUs (AMD EPYC).", "r²SCAN+rVV10 single point on a slab, with a search for lower electronic states, 2 runs (80 to 90 atoms): 193 to 249 s each on 16 vCPUs (AMD EPYC).", "optB88-vdW single point on a slab, with a search for lower electronic states, 2 runs (80 to 90 atoms): 49 to 184 s each on 16 vCPUs (AMD EPYC, Intel Xeon).", "RPBE single point on a slab, with a search for lower electronic states, 2 runs (80 to 90 atoms): 56 to 68 s each on 16 vCPUs (AMD EPYC).", "rev-vdW-DF2 force constants of an adsorbate by finite differences in the DFT code, 2 runs (90 atoms): 713 to 865 s each on 16 vCPUs (AMD EPYC)."]}